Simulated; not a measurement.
{"formula": "CrSbS4", "space_group": "C2/m", "property": "relaxed structure and formation energy", "method": {"name": "r²SCAN+rVV10", "program": "dft", "known_error": "On layered crystals in our tests, it missed measured formation enthalpies by 0.08 eV per atom and volumes by 1.9% on average. Its competing phases and elements may have used one too. Put on one zero, their energies agreed within 0.13 meV per atom in nine of ten, but about one magnetic run in fifty ended in another state."}, "notes": ["A learned potential took the relaxation's first steps, and DFT finished it. No distortion of lower symmetry was looked for, except any that an order of spins or orbitals brings, so the crystal may be unstable against one.", "The values with spin–orbit coupling rest on a further run, with no atom moved and the spins started along c. All the others leave it out.", "The hull is built from a list of measured and predicted phases of these elements, in the same method. Most of those were relaxed by a learned potential and then loosely by DFT, which in a few left the potential's cell as it was.", "In our tests the cohesive energies of 22 transition metals missed by 0.4 eV per atom on average, and a compound carries its elements' errors in proportion.", "A label such as S1 counts that element's sites, in the structure's order.", "Its gap is called direct or indirect in the zone of the magnetic cell, which is twice as large as the crystal's primitive cell and folds its bands.", "Without a U, the gap in r²SCAN+rVV10 of a compound with moments on an open d shell can be several times too narrow.", "r²SCAN+rVV10 can choose the wrong magnetic order, or give one to a crystal that really has none."], "values": {"formation_energy_eV_per_atom": -0.574, "energy_above_hull_meV_per_atom": 19, "cohesive_energy_eV_per_atom": 3.72, "band_gap_eV": 0.53, "gap_is_direct": false, "least_direct_gap_eV": 1.01, "density_g_per_cm3": 3.97, "volume_Å3_per_atom": 21.08, "magnetic_order": "antiferromagnetic", "kind_of_order_is_decided_in_this_method": true, "net_moment_μB_per_formula_unit": 0.0, "formation_energy_with_spin_orbit_eV_per_atom": -0.57, "band_gap_with_spin_orbit_eV": 0.53, "dimensions_of_bonding": 2, "is_polar": false, "nearest_neighbours_Å": {"Cr–S": 2.41, "Sb–S": 2.48}, "neighbours": {"Cr": "6 S (2 at 2.41 and 4 at 2.42 Å) [CrS₆ octahedron, angles 86 to 94°]", "Sb": "6 S (2 at 2.48 and 4 at 2.54 Å) [SbS₆ octahedron, angles 86 to 94°]", "S1": "1 Cr at 2.41 Å and 2 Sb at 2.54 Å", "S2": "2 Cr at 2.42 Å and 1 Sb at 2.48 Å"}, "shortest_distances_of_other_pairs_Å": {"Cr–Sb": 3.52, "Cr–Cr": 3.55, "Sb–Sb": 3.55}, "lowest_mixture_of_other_formulas": [{"formula": "CrSbS3", "space_group": "Pnma", "share_of_atoms": 0.833, "formation_energy_eV_per_atom": -0.712, "structure_is_from": "the Materials Project"}, {"formula": "S", "share_of_atoms": 0.167}], "energy_above_that_mixture_meV_per_atom": 19}, "structure": {"cell": {"a": 11.88, "b": 3.547, "c": 6.092, "beta": 99.84}, "sites": [["Cr", "2a", 0, 0, 0], ["Sb", "2d", 0, 0.5, 0.5], ["S", "4i", 0.1228, 0, 0.3585], ["S", "4i", 0.3854, 0, 0.1198]], "relaxed_in": "r²SCAN+rVV10", "before_relaxation": {"source": "a calculated one from the Alexandria database", "space_group": "C2/m", "cell": {"a": 13.156, "b": 3.553, "c": 6.191, "beta": 98.73}, "sites": [["Cr", "2a", 0, 0, 0], ["Sb", "2d", 0, 0.5, 0.5], ["S", "4i", 0.1107, 0, 0.3465], ["S", "4i", 0.3975, 0, 0.1198]]}}, "notes_on_the_results": {"notes": ["Through its 6 S, Cr shares edges with 2 Cr and 4 Sb. Through its 6 S, Sb shares edges with 4 Cr and 2 Sb.", "The strongest bonds, judged by their lengths, form layers, and the shortest contact between those is S–S at 3.66 Å.", "The formation energy is relative to antiferromagnetic bcc Cr, rhombohedral Sb and orthorhombic S₈.", "Another structure of this formula, one built by analogy in space group P2/m, lies 1 meV per atom below the crystal, which counts as a tie, and has nearly the same volume."]}, "run_times": {"relaxation_and_ground_state": ["The learned potential PET-OMat, first guess at the structure, which DFT may not use (6 atoms): 11 s on 4 vCPUs (AMD EPYC).", "r²SCAN+rVV10 single point, 2 runs (6 atoms): 9 s (80 k-points, spin-polarised) and 11 s (432 k-points, light settings) on 4 vCPUs (AMD EPYC).", "r²SCAN+rVV10 single point, 16 runs (spin-polarised, light settings): from 7 s (6 atoms, 432 k-points) to 32 s (24 atoms, 144 k-points) on 16 vCPUs (AMD EPYC), summing to 3.1 min.", "r²SCAN+rVV10 relaxation, 6 runs (spin-polarised): from 11 s (12 atoms, 80 k-points, 7 steps) to 42 s (6 atoms, 768 k-points, 7 steps) on 16 vCPUs (AMD EPYC), summing to 2.0 min.", "r²SCAN+rVV10 single point with band energies, 3 runs (12 atoms, spin-polarised): from 9 s (48 k-points, bands at 12 k-points) to 20 s (192 k-points, bands at 168 k-points) on 16 vCPUs (AMD EPYC), summing to 40 s.", "r²SCAN+rVV10+SOC single point with band energies (12 atoms, 48 k-points, bands at 12 k-points): 54 s on 16 vCPUs (AMD EPYC).", "Together these used 1.8 vCPU-hours."]}}